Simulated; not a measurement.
{"formula": "Sr3Zn4Ga2", "space_group": "C2/m", "property": "optical response and colour of a metal", "method": {"name": "r²SCAN", "program": "dft", "known_error": "In our tests on 21 metals, its reflectance near 633 nm missed the measured one by 4 percentage points in the median, but by 19 to 28 in copper, TiN and AuAl₂, and in an earlier test by 38 in VN."}, "notes": ["The spectrum is that of independent particles, without local fields or spin–orbit coupling. The free electrons' damping isn't calculated, but taken as 0.1 eV. The transitions between bands are smeared by 0.1 eV, and their lifetimes, which would smooth peaks and dips, are left out.", "A reflectance is a flat surface's at normal incidence, and the colour is that of its mirror reflection in daylight. They and ε are means over polarisations. The film is free-standing and has that mean ε, and the sunlight is AM1.5G. The sphere is far smaller than the wavelength, and a value for a range is a mean over photon energy. The dip is the lowest clear local minimum from 390 to 750 nm, and its place is only rough.", "The lowest plasmon is taken as the first energy at which ε₁ rises through zero with an ε₂ under 2, or under 5 if that zero is sharp. The strongest peak of energy loss can lie far higher. Over 8 eV ε₁ often grazes zero, so the plasmon can be many eV wide, and another zero could have counted. Its energy hasn't been tested against measurement."], "values": {"unscreened_plasma_energy_of_free_electrons_eV": 3.83, "least_unscreened_plasma_energy_over_polarisations_eV": 3.15, "polarisation_of_plasmon_and_onset": "in the direction in which the crystal conducts best", "lowest_plasmon_eV": 11.07, "interband_onset_eV": null, "reflectance_percent": {"450 nm": 33, "550 nm": 60, "633 nm": 71, "650 nm": 72}, "permittivity_at_633_nm": {"ε1": -10, "ε2": 8.2}, "dip_in_reflectance": {"wavelength_nm": 430, "reflectance_percent": 25}, "interband_ε2": {"0.5 eV": 84, "0.75 eV": 51, "1 eV": 30, "1.25 eV": 25, "1.5 eV": 17, "2 eV": 7.5, "3 eV": 5.6, "5 eV": 4.0}, "plasmonic_quality_−ε1/ε2_at_633_nm": 1.3, "colour_CIELAB": {"L*": 82, "a*": -2, "b*": 27, "C*": 27}, "sunlight_absorbed_by_an_opaque_piece_percent": 34, "daylight_through_a_10_nm_film_percent": 51, "width_of_hyperbolic_range_eV": 0.0, "absorption_of_a_small_sphere_in_water_um2_per_um3": {"400 to 700 nm": 37, "700 to 1350 nm": 5.0}, "mean_interband_ε2_from_800_to_2500_nm": 39}, "structure": {"cell": {"a": 11.512, "b": 4.504, "c": 8.931, "beta": 104.56}, "sites": [["Sr", "2a", 0, 0, 0], ["Sr", "4i", 0.3337, 0, 0.3357], ["Zn", "4i", 0.0569, 0, 0.387], ["Zn", "4i", 0.2823, 0, 0.9445], ["Ga", "4i", 0.3928, 0, 0.7232]], "relaxed_in": "r²SCAN", "starting_structure": "a calculated one from the Alexandria database"}, "ground_state": {"method": "r²SCAN", "program": "dft", "energy_above_hull_meV_per_atom": 6, "magnetic_order": "none"}, "notes_on_the_results": {"notes": ["The free electrons' plasma energy is 3.83 eV (4.4 along b, 3.8 nearly perpendicular to the ab plane and 3.2 at 8° from a). The plasmon is given for light polarised in the direction in which the crystal conducts best. That polarisation's ε₁ first rises through zero at 2.86 eV, but with an ε₂ of 5.0 that is too damped to count as a plasmon. The lowest zero that is sharp, or has little loss, is the plasmon at 11.07 eV.", "Up to 8 eV, the mean ε₂ of the transitions between bands has a local peak of 9.0 at 3.4 eV. For light polarised in the direction in which the crystal conducts best, the ε₂ of the transitions between bands is already over 1 at 0.3 eV, the lowest energy that is looked at, so no onset is given. A clear window, in which it stays under 1 just above the plasmon, is looked for only where the plasmon lies under 5 eV.", "At 633 nm, depending on the polarisation, the reflectance runs from 66 to 74%, a contrast of 8 points.", "Between 0.5 and 5 eV, a small sphere of it in water absorbs with its most prominent peak at 2.65 eV, where its cross-section for each volume is 65 μm² per μm³ and ε is −3.0 + 2.9i for the polarisation that absorbs most. By 5 eV that cross-section has risen further, to 112. The sphere's plasmon needs ε₁ near −3.5 and a small ε₂.", "From 3.30 eV to 5.91 eV, ε₁ is negative for one polarisation and positive for another, and that is the widest of several such stretches. But to count as hyperbolic it has to be larger in size than ε₂ in both, and no such range is 0.05 eV wide. Within that stretch it comes nearest at 5.28 eV, where ε is −2.3 + 3.2i at 28° from c and 1.1 + 4.4i at 42° from a."]}, "run_times": {"this_property": ["r²SCAN single point with independent-particle optics (9 atoms, 288 k-points, 144-point k-mesh for the optics, 131 bands, k·p interpolation between the k-points): 2.1 min on 4 vCPUs (AMD EPYC)."]}}